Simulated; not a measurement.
{"formula": "CrW3(PO4)6", "space_group": "P1", "property": "surface energy and band edges", "of": {"face": "(1 0 0)", "terminations": ["0.5 O (out of 2 O), with PO at 0.18 Å beneath it as cut", "1.5 O (out of 2 O), with PO at 0.21 Å and O at 0.37 Å beneath it as cut"]}, "method": {"name": "r²SCAN+U (U = 1 eV on Cr and 3 eV on W) on a slab", "program": "dft"}, "notes": ["The cut shares one plane's atoms unevenly between the two sides, and a face that ends in a whole plane can have very different values.", "The slab's two sides differ, so its energy and stress are their means, and any pair of numbers is in the order of the terminations.", "With a U, the d or f electrons at a face may have several states, and no other was sought.", "The slab is bare and stoichiometric. A learned potential (PET-OMat) chose its cut.", "The values leave out spin–orbit coupling.", "The remaining notes are on the crystal's structure and ground state.", "The gap in r²SCAN+U may be too narrow, but a U on Mo or W can also open a gap in a crystal that is really a metal.", "The magnetic orders were compared without spin–orbit coupling, which is strong on W, and can change which is lowest.", "r²SCAN+U can choose the wrong magnetic order, or give one to a crystal that really has none.", "With a U, an order of the d orbitals can distort a crystal far more than it really does."], "caution": "Some of these results are doubtful; see the notes after them.", "structure": {"cell": {"a": 8.52, "b": 8.533, "c": 8.801, "alpha": 118.65, "beta": 90.06, "gamma": 119.77}, "sites": [["Cr", "1a", 0, 0, 0], ["W", "1a", 0.2103, 0.4232, 0.6429], ["W", "1a", 0.5, 0.9943, 0.4913], ["W", "1a", 0.7097, 0.4153, 0.1318], ["P", "1a", 0.1105, 0.4858, 0.3058], ["P", "1a", 0.3132, 0.2016, 0.8145], ["P", "1a", 0.3817, 0.2027, 0.3092], ["P", "1a", 0.6095, 0.9272, 0.8234], ["P", "1a", 0.8245, 0.9279, 0.3133], ["P", "1a", 0.8854, 0.4957, 0.8136], ["O", "1a", 0.0776, 0.5221, 0.7887], ["O", "1a", 0.1158, 0.3121, 0.1468], ["O", "1a", 0.139, 0.4957, 0.482], ["O", "1a", 0.1559, 0.0403, 0.8404], ["O", "1a", 0.2063, 0.0401, 0.148], ["O", "1a", 0.2618, 0.7043, 0.3382], ["O", "1a", 0.2823, 0.3613, 0.8091], ["O", "1a", 0.3454, 0.3297, 0.486], ["O", "1a", 0.3513, 0.0865, 0.6384], ["O", "1a", 0.4457, 0.0781, 0.3436], ["O", "1a", 0.4509, 0.7095, 0.7894], ["O", "1a", 0.5037, 0.3524, 0.9763], ["O", "1a", 0.5515, 0.3752, 0.2939], ["O", "1a", 0.5572, 0.9273, 0.6521], ["O", "1a", 0.5962, 0.0983, 0.9869], ["O", "1a", 0.6295, 0.8829, 0.3362], ["O", "1a", 0.7349, 0.2897, 0.6324], ["O", "1a", 0.7999, 0.9624, 0.845], ["O", "1a", 0.82, 0.7292, 0.2729], ["O", "1a", 0.8491, 0.9675, 0.1635], ["O", "1a", 0.8594, 0.4508, 0.9636], ["O", "1a", 0.8855, 0.6847, 0.8494], ["O", "1a", 0.9148, 0.4582, 0.2689], ["O", "1a", 0.9809, 0.1212, 0.4985]], "relaxed_in": "r²SCAN+U (U = 1 eV on Cr and 3 eV on W)", "starting_structure": "a calculated one from the Materials Project", "slab": {"atoms": 204, "thickness_A": 21.1, "surface_cell": {"a": 8.8, "b": 14.99, "gamma": 92.4}}}, "values": {"mean_surface_energy_J_per_m2": null, "ionisation_energy_eV": null, "electron_affinity_eV": null}, "ground_state": {"method": "r²SCAN+U", "program": "dft", "energy_above_hull_meV_per_atom": 4, "magnetic_order": "ferrimagnetic", "kind_of_order_is_decided_in_this_method": false}, "notes_on_the_results": {"notes": ["Those differ slightly, which adds to the error of any difference between the runs, and can by itself fail a check.", "As cut, the slab has an electric field inside, from a polar cut or from charge that passes between its sides, and it wasn't relaxed. Another termination of this face needn't have one. Such a field tilts a slab's levels, and makes its energy depend on its thickness. So its figures are unreliable, and none is given as a value.", "The cut breaks 3.8 P–O (1.53 to 1.55 Å), 3.0 Cr–O (1.96 to 1.98 Å) and 2.3 W–O (1.89 to 1.99 Å) bonds per nm², for the two new faces together.", "The remaining notes are on the crystal's structure and ground state.", "The crystal's relaxation began in space group R3 with 34 atoms in the primitive cell, and didn't keep that symmetry.", "The magnetic order is undecided, since the lowest states are too close to rank with confidence."], "on_the_method": {"known_error": "None applies, since it gives no value."}}, "run_times": {"this_property": ["The learned potential PET-OMat, first guess at the structure, which DFT may not use (68 atoms): 19 s on 4 vCPUs (Intel Xeon).", "The learned potential PET-OMat, screening and relaxations of candidate slabs, 9 runs: from 11 s (at most 96 atoms) to 17 min (at most 200 atoms, 6 faces) on 16 vCPUs (AMD EPYC), summing to 52 min.", "r²SCAN+U single point, 17 runs (spin-polarised): from 49 s (68 atoms, 18 k-points) to 39 min (204 atoms, 6 k-points, cell with vacuum) on 16 vCPUs (Intel Xeon), summing to 3.9 h.", "r²SCAN+U single point, 11 runs (spin-polarised): from 4.0 min (68 atoms, 252 k-points) to 1.7 h (204 atoms, 28 k-points, cell with vacuum) on 32 vCPUs, summing to 7.5 h.", "r²SCAN+U relaxation in a fixed cell, 6 runs (spin-polarised): from 4.9 min (68 atoms, 24 k-points, 8 steps) to 15 min (68 atoms, 25 k-points, cell with vacuum, 7 steps) on 16 vCPUs (Intel Xeon), summing to 60 min.", "r²SCAN+U relaxation in a fixed cell, 2 runs (spin-polarised): 23 min (68 atoms, 245 k-points, 10 steps) and 54 min (136 atoms, 25 k-points, cell with vacuum, 17 steps) on 32 vCPUs (Intel Xeon).", "r²SCAN+U single point, out of memory (204 atoms, 28 k-points, spin-polarised, cell with vacuum): 1.8 min on 32 vCPUs (Intel Xeon).", "r²SCAN+U single point (136 atoms, 9 k-points, spin-polarised, cell with vacuum): 59 min on 32 vCPUs (Intel Xeon).", "r²SCAN+U single point with band energies (136 atoms, 49 k-points, bands at 20 k-points, spin-polarised, cell with vacuum): 18 min on 32 vCPUs (Intel Xeon).", "r²SCAN+U single point with band energies (34 atoms, 3×3×3 k-mesh, bands at 1 k-point, spin-polarised): 43 s on 16 vCPUs (Intel Xeon).", "HSE06 single point with band energies, 2 runs (34 atoms, 3×3×3 k-mesh, bands at 2 k-points, spin-polarised): 2.2 to 3.3 min each on 32 vCPUs (Intel Xeon).", "PBEsol+U single point, 2 runs (34 atoms, 8 k-points, spin-polarised): 26 to 28 s each on 4 vCPUs (Intel Xeon 6975P-C).", "PBEsol+U search for the lowest filling of the orbitals (34 atoms, 8 k-points, spin-polarised, light settings): 34 s on 16 vCPUs (AMD EPYC).", "HSE06 single point, unfinished (68 atoms, 9 k-points, spin-polarised, cell with vacuum): 20 h on 16 vCPUs (Intel Xeon).", "Together these used 737 vCPU-hours.", "These runs were for 8 cuts of its faces together."]}}